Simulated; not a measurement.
{"subject": "Segregation of Ni in place of Si to the coincidence interface of Si-terminated CoSi2(111) with β-Si3N4(0001)", "series": ["Guests in place of Si at the coincidence interface of Si-terminated CoSi2(111) with β-Si3N4(0001), in which the guest changes", "Ni in place of Si at the interfaces of CoSi2 (fluorite), in which the other material or the faces that meet changes"], "method": "Plane-wave PAW r²SCAN, at a cutoff of 510 eV, with no spin–orbit coupling, zero-point energy or entropy. The periodic cell has 116 sites and one guest for every 0.49 nm² of the interface, 7.5 Å from its images. Its size is fixed, and its second interface, whose atoms are held, is 15.3 Å away across the CoSi2. The learned potential PET-MAD proposed forms at the interface from 36 starts. r²SCAN relaxed 4 of those forms, mostly the likeliest to be lowest. The perfect crystal, in a cell of 96 sites, was searched likewise. Throughout, the perfect crystal included, the guest replaces one Si atom. It may prefer another sort of site, which isn't compared here. A guest beside a vacancy wasn't tried, and a large one may lie lower there. Nor was it tried on the sites of the Si3N4 or inside that, where it may lie lower. Relaxations ran to 0.015 eV/Å, looser than the program's default, on 6 k-points with a Gaussian smearing of 0.25 eV. Each energy is a single point on 42 k-points, at a smearing of 0.15 eV, with a search for lower electronic states, extrapolated to no smearing. In those the program solves a few k-points and interpolates to the rest, which isn't its default, and the search's trials take a coarser mesh. The other cells' meshes are about as dense. The other methods are such single points on r²SCAN's lowest structures, scaled to their own volume of CoSi2: PBEsol (480 eV, lengths × 0.9993) and RPBE (480 eV, lengths × 1.0144). Neighbours are an element's atoms up to 1.25 times as far as its nearest. A segregation energy is a form's energy less that of the guest's lowest form in the perfect crystal, so a negative one means that the interface binds it. Whether the guest would dissolve or precipitate isn't tested.", "known_errors": "In our tests on 6 cases at interfaces, twice the area moved the lowest segregation energy by 0.04 eV on average (8% of the mean size, and at most 0.11 eV), and the change in the work of separation by 0.07 eV on average (8% of the mean size, and at most 0.18 eV). Harder searches on other potentials found a form over 0.05 eV lower, in the bulk or at the interface, in none of 20 random cases, and on the faces in 4 of 20. None of those tests had a compound wire or SiO2. ", "lab_check": "Too few measurements could be compared to pass or fail our segregation energies at interfaces. Against the only one, a loosely measured enthalpy at Al's interface with Al₂O₃, r²SCAN bound the guest too weakly, by 57% of the measured size.", "clean_interface": {"method": "r²SCAN", "surface_cells_of_wire_and_partner": [4, 1], "angle_between_their_shortest_lattice_vectors_deg": 0.0, "wire_strain_percent": 0, "partner_principal_strains_percent": [-1.2, -1.2], "wire_thickness_A": 15.3, "partner_thickness_A": 11.9, "wire_atoms_in_a_full_layer": 12, "wire_atoms_added_at_the_interface": 0, "wires_outer_layers": [{"atoms": 12, "spacing_from_the_partners_first_layer_A": 2.38}], "pairs_across_the_interface": {"Co-N": {"shortest_A": 2.93}, "Co-Si": {"shortest_A": 2.3, "within_2.84_A": {"pairs_per_nm2": 6.1, "mean_A": 2.3}}, "Si-N": {"shortest_A": 1.77, "within_2.18_A": {"pairs_per_nm2": 8.2, "mean_A": 1.8}}, "Si-Si": {"shortest_A": 2.6, "within_2.66_A": {"pairs_per_nm2": 6.1, "mean_A": 2.6}}}, "a_layer_of_the_wire": "It has 3 planes, over which its values are means. The outermost plane is 1.64 Å from the partner's first layer.", "work_of_separation_J_m2": 3.08, "work_of_parting_one_layer_within_the_wire_J_m2": 3.13, "found_by": "learned potentials' searches over translations and the number of the wire's formula units, with the lowest forms relaxed in r²SCAN. The orientation and termination were chosen, and the interface was kept sharp."}, "doubts": ["Some of these results are doubtful; see the notes after them."], "in_the_perfect_crystal": [{"form": "in place of Si", "r²SCAN": {"site_without_the_guest": {"neighbours": "4 Co at a mean 2.30 Å and 6 Si at a mean 2.66 Å", "Voronoi_volume_A3": 13.5}, "guest_to_neighbours_A": {"Co": [2.29, 2.29, 2.3, 2.3], "Si": [2.66, 2.66, 2.66, 2.66, 2.66, 2.66]}, "guest_Voronoi_volume_A3": 13.5, "largest_move_of_the_host_A": 0.02, "guest_Bader_charge_e": 0.02, "guest_Hirshfeld_moment_muB": 0.0}, "PBEsol": {"guest_Hirshfeld_moment_muB": 0.0}, "RPBE": {"guest_Hirshfeld_moment_muB": 0.0}}], "at_the_interface": [{"form": "in place of Si, 2.3 Å from the plane", "such_places_per_nm2": 6.13, "r²SCAN": {"site_without_the_guest": {"neighbours": "4 Co at a mean 2.31 Å and 6 Si at a mean 2.65 Å", "Voronoi_volume_A3": 13.2}, "guest_to_neighbours_A": {"Si": [2.28, 2.48, 2.51, 2.65, 2.8], "Co": [2.33, 2.35, 2.38, 2.52]}, "guest_Voronoi_volume_A3": 13.2, "largest_move_of_the_host_A": 0.18, "guest_Bader_charge_e": -0.12, "guest_Hirshfeld_moment_muB": 0.0, "segregation_energy_eV": -0.35}, "PBEsol": {"guest_Hirshfeld_moment_muB": 0.0}, "RPBE": {"guest_Hirshfeld_moment_muB": 0.0}}, {"form": "in place of Si, 2.2 Å from the plane (the roomiest site)", "such_places_per_nm2": 2.04, "r²SCAN": {"site_without_the_guest": {"neighbours": "4 Co at a mean 2.31 Å and 6 Si at a mean 2.66 Å", "Voronoi_volume_A3": 13.6}, "guest_to_neighbours_A": {"Co": [2.3, 2.3, 2.3, 2.3], "Si": [2.65, 2.66, 2.66, 2.68, 2.68, 2.69]}, "guest_Voronoi_volume_A3": 13.6, "largest_move_of_the_host_A": 0.05, "guest_Bader_charge_e": 0.01, "guest_Hirshfeld_moment_muB": 0.0, "segregation_energy_eV": -0.29}}, {"form": "off its site, 3.0 Å from the plane, with one Si site (the tightest) left empty 1.9 Å away", "such_places_per_nm2": 2.04, "r²SCAN": {"site_without_the_guest": {"neighbours": "1 N at a mean 1.86 Å, 3 Co at a mean 2.24 Å and 6 Si at a mean 2.55 Å", "Voronoi_volume_A3": 11.5}, "guest_off_that_site_A": 1.88, "guest_to_neighbours_A": {"Si": [2.35, 2.35, 2.35, 2.43, 2.43, 2.44, 2.49], "Co": [2.63, 2.63, 2.63, 2.63, 2.63, 2.64]}, "guest_Voronoi_volume_A3": 11.2, "largest_move_of_the_host_A": 0.13, "guest_Bader_charge_e": -0.15, "guest_Hirshfeld_moment_muB": 0.0, "segregation_energy_eV": 0.0}}, {"form": "in place of Si, 0.7 Å from the plane", "such_places_per_nm2": 6.13, "r²SCAN": {"site_without_the_guest": {"neighbours": "1 N at a mean 1.77 Å and 3 Co at a mean 2.32 Å", "Voronoi_volume_A3": 13.2}, "guest_to_neighbours_A": {"N": [1.89], "Co": [2.3, 2.33, 2.48], "Si": [2.51, 2.55, 2.69, 2.84, 2.96, 3.03]}, "guest_Voronoi_volume_A3": 13.3, "largest_move_of_the_host_A": 0.25, "guest_Bader_charge_e": 0.21, "guest_Hirshfeld_moment_muB": 0.38, "segregation_energy_eV": 0.26}}], "lowest_form": {"segregation_energy_eV": {"r²SCAN": -0.35, "PBEsol": -0.33, "RPBE": -0.33}, "agreement": "The methods agree on the sign. In r²SCAN, PBEsol and RPBE the interface binds the guest. They span 0.02 eV, or 6% of the largest."}, "cohesion": {"method": "The cell is parted between its two materials by 13 Å of vacuum, with a dipole correction, and relaxed. The change in the work of separation is the guest's energy on the faces less that in its lowest form at the interface (Rice and Wang's measure), so a positive one strengthens it and a negative one embrittles it. This is ideal brittle parting, with no plasticity, and it matters only as far as the guest gathers there. r²SCAN relaxed 3 of the potential's forms on the faces. The two materials stay joined at the cell's second interface.", "lab_check": "This sort missed its lab check, of the sign of a guest's effect on adhesion. With the guest in the lowest form that counted on either face, r²SCAN (in some cases r²SCAN+rVV10) had the right sign in 12 of 13 cases where it lowers a measured adhesion, and in 6 of 11 where it raises one (3 of 11 before we found values on oxides' faces unsound, and stopped counting them). With the guest kept on the wire's face those were 9 of 13 and 9 of 11. Most of the measurements are loose, and a bare face can be far more reactive than a real one.", "doubts": ["Some of these results are doubtful; see the notes after them."], "with_the_guest_on_the_face_of_the_wire": {"form": "2.1 Å beneath the outermost plane of the face of CoSi2, with one Si site left empty 2.1 Å away", "r²SCAN": {"site_without_the_guest": {"neighbours": "3 Co at a mean 2.27 Å and 3 Si at a mean 2.61 Å"}, "guest_off_that_site_A": 2.15, "guest_to_neighbours_A": {"Si": [2.42, 2.42, 2.42, 2.44, 2.44, 2.44, 2.45], "Co": [2.53, 2.53, 2.53, 2.62, 2.63, 2.63]}, "guest_Voronoi_volume_A3": 11.2, "largest_move_of_the_host_A": 0.27, "guest_Bader_charge_e": -0.12, "guest_Hirshfeld_moment_muB": 0.0, "change_in_work_function_eV": -0.35, "segregation_energy_eV": -0.86}, "PBEsol": {"guest_Hirshfeld_moment_muB": 0.0}, "RPBE": {"guest_Hirshfeld_moment_muB": 0.0}, "change_in_work_of_separation_eV_per_guest": {"r²SCAN": -0.51, "PBEsol": -0.5, "RPBE": -0.44}, "at_this_coverage": {"r²SCAN": {"J_m2": -0.17, "percent_of_the_clean_work": -5.4}}, "agreement": "The methods agree on the sign. In r²SCAN, PBEsol and RPBE it lowers the work of this parting, which may not be the easiest. They span 0.07 eV, or 14% of the largest."}, "with_the_guest_on_the_face_of_the_other_material": "No form there counted, so there's no value, though that parting may be the easier one.", "notes_on_the_results": {"doubts": ["So its faces are metastable, and the value of a guest that disturbs them is unsure by up to about 0.8 eV."]}}, "structure": {"about": "The lowest form at the interface, relaxed in r²SCAN, in Å, from the guest outwards. The interface is normal to z.", "cell": [[7.517, 0.0, 0.0], [-3.759, 6.51, 0.0], [3.759, -2.17, 27.273]], "atoms": "Ni 0.00 0.00 0.00; Si 0.08 -1.70 1.51; Co -0.25 2.17 0.81; Co -0.07 0.21 -2.34; Co -2.12 -0.87 0.64; Si 1.77 1.29 1.16; Si 1.82 -0.84 -1.51; Co 2.22 -0.89 0.82; Si -1.94 -0.84 -1.61; Si -0.12 2.34 -1.54; Si -2.16 1.33 1.55; N 0.42 -1.14 3.16; Si 1.81 -3.01 0.04; Si -0.10 -1.95 -3.12; Si 2.01 -0.49 3.06; Si 0.18 2.06 3.07; N 1.82 1.31 3.04; Si -3.76 0.49 -0.08; Si 1.79 1.33 -3.10; Si -1.94 1.34 -3.12; Co 1.80 -3.00 -2.31; Co -2.02 -3.02 -2.33; Co -3.82 0.31 -2.30; N -2.87 1.32 3.17; Si -0.08 0.23 -4.63; Si 3.77 -2.22 1.59; Si -3.85 2.50 -1.56; Co -3.97 2.69 0.79; N -0.55 1.55 4.57; Si -0.38 -1.56 4.60; N -1.93 -0.85 4.60; Si -2.10 0.84 4.61; Si 3.65 -1.88 -3.10; N 2.81 -0.85 4.57; N -0.55 -3.27 4.56; Si -4.23 2.37 3.04; Co -0.08 -1.93 -5.40; Co 1.80 1.33 -5.40; Co -1.96 1.33 -5.40; N 4.19 -2.76 3.20; Si -3.84 0.25 -4.63; Si -1.95 3.50 -4.62; N 0.45 -1.10 6.05; Si 5.37 -3.04 -0.08; Si 0.25 2.00 6.04; Si 2.01 -0.38 6.03; N 1.82 1.32 6.02; Si 1.80 -0.84 -6.17; Si 4.20 -1.84 4.62; Si -1.96 -0.84 -6.16; Si -0.08 2.41 -6.17; Co 3.68 -1.92 -5.40; N -2.92 1.33 6.05; Si -3.84 2.41 -6.17; Si -0.37 -1.53 7.51; N -0.57 1.55 7.50; Si -4.32 2.33 6.03; N -1.94 -0.85 7.52; Si -2.14 0.85 7.52; N 4.18 -2.80 6.06; Si -0.06 -1.90 -7.69; Si 1.81 1.33 -7.70; Si -1.98 1.33 -7.69; N 2.81 -0.87 7.50; Si -5.72 3.50 -4.63; N -0.54 -3.24 7.49; Co 1.86 -0.83 -8.48; Co -1.95 -0.84 -8.48; Si 3.71 -1.95 -7.69; Co -0.09 2.37 -8.48; Si 4.20 -1.88 7.52; N 0.44 -1.08 8.98; Si 0.24 2.00 8.96; Si 2.02 -0.38 8.96; N 1.82 1.32 8.95; Si -0.06 0.19 -9.24; N -2.93 1.34 8.98; Co -3.86 2.45 -8.48; Si 3.19 2.35 8.96; Si -1.95 3.50 -9.15; Si -3.79 0.28 -9.24; N 4.18 -2.80 8.98; N -0.57 1.57 10.42; Si -0.38 -1.54 10.44; N -1.94 -0.85 10.45; Si -2.13 0.85 10.44; N 2.79 -0.86 10.42; N -0.54 -3.25 10.42; Si 1.98 -0.84 -10.74; Si -0.15 2.26 -10.74; Si -1.94 -0.85 -10.83; Si 4.19 -1.86 10.44; Si -5.76 3.51 -9.25; Co 0.05 0.00 -11.59; Si -3.91 2.55 -10.74; N 0.42 -1.09 11.91; Si 1.97 -0.37 11.87; Si 0.27 2.03 11.87; N 1.81 1.32 11.87; Co -1.95 3.49 -11.41; Co -3.67 0.46 -11.59; Si 1.81 1.32 -11.99; N -2.92 1.32 11.91; Si 3.20 2.31 11.87; Si -0.16 -2.10 -12.35; Si -1.75 1.33 -12.35; N 4.18 -2.77 11.91; Si 3.59 -1.76 -12.35; N -0.52 1.61 13.31; Co -5.97 3.51 -11.59; Si -0.30 -1.61 13.42; N -1.94 -0.85 13.42; N 2.73 -0.84 13.31; Si -2.11 0.97 13.42; N -0.53 -3.31 13.31; Si 4.09 -1.89 13.42"}, "notes_on_the_results": {"doubts": ["This cell is only 7.5 Å wide, so its energies depend on the coverage. "]}, "run_times": ["relaxations with the learned potential PET-MAD, which propose the guest's sites, 3 runs (96 to 116 atoms): 35 to 181 s each on 16 vCPUs (AMD EPYC, Intel Xeon).", "r²SCAN relaxation, 14 runs (96 to 116 atoms): 70 to 786 s each on 8 vCPUs (AMD EPYC, Intel Xeon).", "r²SCAN single point, with a search for lower electronic states, in the DFT code, 2 runs (96 to 116 atoms): 477 to 968 s each on 8 vCPUs (AMD EPYC).", "r²SCAN single point, with a search for lower electronic states, in the DFT code, 2 runs (96 to 116 atoms): 31 to 40 s each on one H200.", "PBEsol stresses of the perfect crystal, for its lattice, in the DFT code (3 atoms): 6 s on 16 vCPUs (AMD EPYC).", "PBEsol single point, with a search for lower electronic states, in the DFT code, 4 runs (96 to 116 atoms): 262 to 503 s each on 8 vCPUs (AMD EPYC, Intel Xeon).", "RPBE stresses of the perfect crystal, for its lattice, in the DFT code (3 atoms): 6 s on 16 vCPUs (AMD EPYC).", "RPBE single point, with a search for lower electronic states, in the DFT code, 4 runs (96 to 116 atoms): 225 to 1,319 s each on 8 vCPUs (AMD EPYC, Intel Xeon).", "r²SCAN single point, with a search for lower electronic states, in the DFT code, 4 runs (116 atoms): 368 to 665 s each on 16 vCPUs (AMD EPYC 9755, Intel Xeon).", "r²SCAN single point, with a search for lower electronic states, in the DFT code, 2 runs (116 atoms): 29 s each on one H100.", "PBEsol single point, with a search for lower electronic states, in the DFT code, 2 runs (116 atoms): 21 to 37 s each on one H100.", "PBEsol single point, with a search for lower electronic states, in the DFT code (116 atoms): 23 s on one H200.", "RPBE single point, with a search for lower electronic states, in the DFT code, 2 runs (116 atoms): 30 to 36 s each on one H100.", "RPBE single point, with a search for lower electronic states, in the DFT code (116 atoms): 22 s on one H200."]}